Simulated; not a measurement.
{"formula": "Tl3CoCl6", "space_group": "Cmc2_1", "property": "electric field gradients and quadrupole couplings", "method": {"name": "r²SCAN+U+rVV10 (U = 2.3 eV on Co)", "program": "dft", "known_error": "In our tests on 74 crystals, none a known magnet or with a U, 83 quadrupole couplings lay typically 10% from the measured ones, but small ones can be far off, and in four salts with nearly degenerate d orbitals Fe's Mössbauer splittings were mostly 1.6 to 3 times too large."}, "notes": ["The gradients are for atoms at rest. Vzz is the tensor's principal value of largest size. A coupling is the size of eQVzz/h, for the isotope's tabulated quadrupole moment Q (Stone, IAEA, INDC(NDS)-0833, 2021). A site's number counts its element's sites in the structure's order.", "Spin–orbit coupling is left out, which can move the gradients at and beside Tl. In our tests it moved some heavy elements' by next to nothing, and Bi's in Bi₂Se₃ by over half.", "We haven't compared a gradient at Tl1 and Tl2 with measurement, so the known error doesn't cover it.", "The gradients are those of the magnetic state, whose order, uneven filling of the orbitals or slight distortion can give a site a gradient or an asymmetry that the structure's symmetry forbids. Where it makes a site's atoms differ, the largest is given. An NQR line leaves out the hyperfine field of that order, which would split it.", "The remaining notes are on the crystal's structure and ground state.", "r²SCAN+U+rVV10 can choose the wrong magnetic order, or give one to a crystal that really has none."], "caution": "Some of these results are doubtful; see the notes after them.", "structure": {"cell": {"a": 10.933, "b": 14.77, "c": 7.303}, "sites": [["Tl", "4a", 0, 0.1223, 0], ["Tl", "8b", 0.1905, 0.3987, 0.0144], ["Co", "4a", 0, 0.3156, 0.5804], ["Cl", "4a", 0, 0.2987, 0.2743], ["Cl", "4a", 0, 0.4609, 0.6866], ["Cl", "8b", 0.1714, 0.254, 0.7043], ["Cl", "8b", 0.1634, 0.0032, 0.2604]], "relaxed_in": "r²SCAN+U+rVV10 (U = 2.3 eV on Co)", "starting_structure": "a calculated one from the Alexandria database"}, "values": {"sites": {"Tl1": {"Vzz_1e21_V_per_m2": -2.61, "asymmetry": 0.85}, "Tl2": {"Vzz_1e21_V_per_m2": 11.1, "asymmetry": 0.33}, "Co": {"Vzz_1e21_V_per_m2": -0.96, "asymmetry": 0.15, "isotope": "59Co", "quadrupole_coupling_size_MHz": 9.73, "highest_NQR_line_MHz": 2.08}, "Cl1": {"Vzz_1e21_V_per_m2": 8.83, "asymmetry": 0.02, "Vzz_axis": "along c (towards a neighbouring Co)", "isotope": "35Cl", "quadrupole_coupling_size_MHz": 17.4, "highest_NQR_line_MHz": 8.72}, "Cl2": {"Vzz_1e21_V_per_m2": 5.6, "asymmetry": 0.66, "Vzz_axis": "at 14° to its shortest bond (to Co)", "isotope": "35Cl", "quadrupole_coupling_size_MHz": 11.1, "highest_NQR_line_MHz": 5.92}, "Cl3": {"Vzz_1e21_V_per_m2": -7.78, "asymmetry": 0.56, "Vzz_axis": "at 89° to its shortest bond (to Co)", "isotope": "35Cl", "quadrupole_coupling_size_MHz": 15.4, "highest_NQR_line_MHz": 8.08}, "Cl4": {"Vzz_1e21_V_per_m2": 5.41, "asymmetry": 0.86, "Vzz_axis": "at 36° to its shortest bond (to Tl)", "isotope": "35Cl", "quadrupole_coupling_size_MHz": 10.7, "highest_NQR_line_MHz": 5.98}}}, "ground_state": {"method": "r²SCAN+U+rVV10", "program": "dft", "energy_above_hull_meV_per_atom": 124, "magnetic_order": "ferromagnetic", "kind_of_order_is_decided_in_this_method": false}, "notes_on_the_results": {"notes": ["By Löwdin's projections, Cl1's p orbital along the axis of Vzz holds 1.75 electrons, and the two across it 1.88 each on average; Cl2's p orbital along the axis of Vzz holds 1.78 electrons, and the two across it 1.84 each on average; Cl3's p orbital along the axis of Vzz holds 1.91 electrons, and the two across it 1.78 each on average. These counts move charge from anions to cations, so they compare only between sites with like neighbours, and to about 0.03 electron. In our tests an imbalance of under 0.2 electron followed the gradient poorly.", "At Tl1, Tl2 and Co, a coarser mesh of k-points may change the gradient by up to a quarter, or by 0.04 × 10²¹ V/m² where it is small.", "Where the asymmetry is near 1, Vzz's sign and axis say little.", "The remaining notes are on the crystal's structure and ground state.", "The crystal's strongest bonds, judged by their lengths, formed chains before its relaxation, and now form a three-dimensional network.", "The magnetic order is undecided, since the lowest states are too close to rank with confidence.", "The electrons with a U may settle in several states, and this is the lowest that a search found in this cell.", "The crystal comes out as a metal with its U, which suits insulators: a U favours moments, and an order of charges or orbitals that would open a gap can be missed."]}, "run_times": {"this_property": ["r²SCAN+U+rVV10 single point with electric field gradients, 2 runs (20 atoms, spin-polarised): 70 s (180 k-points) and 8.1 min (336 k-points) on 16 vCPUs.", "r²SCAN+U+rVV10 single point (20 atoms, 180 k-points, spin-polarised): 3.1 min on 16 vCPUs (Intel Xeon).", "Together these used 3.3 vCPU-hours."]}}